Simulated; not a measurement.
{"film": "amorphous In–Ga–Zn oxide (In:Ga:Zn = 2:1:2)", "defect": "an oxygen vacancy", "method": "Plane-wave PAW DFT in VASP 6.6.1, with the potentials In_d, Ga_d_GW, Zn, O and H, at 450 eV, in a periodic amorphous cell of about 72 metal atoms, made self-consistent at the one k-point (¼, ¼, ¼). Each run begins with a rough one in PBEsol, which in a charged cell gives a BRMIX warning, as it starts from neutral atoms. Every run is a single point at a structure that r²SCAN relaxed in our DFT code, in a cell that a learned potential had quenched. A defect's structure is a minimum from a search about one site. It needn't be the lowest there, nor its charge the stable one. The cell has one defect for about 100 O, and a uniform background cancels any charge. Its O are matched to the perfect film's by the least movement, which also names any vacant site, and a distance from the defect is from the nearest of that site and its H. r²SCAN and LAK are meta-GGAs, and HSE06 is a screened hybrid. A quadrupole coupling, as NMR sees it, is C_Q = eQV_zz/h, where V_zz is the largest principal value in size of the electric field gradient at the nucleus, with the atoms at rest and no spin. η is that tensor's asymmetry, from 0 to 1, and near 1 the sign of C_Q means little. Q is 2.85783 for ²H, −25.58 for ¹⁷O, 772 for ¹¹⁵In, 107 for ⁷¹Ga and 122 for ⁶⁷Zn, in mb (Pyykkö, Mol. Phys. 116, 1328, 2018), the last good to 8%. The cores are frozen, so their polarisation is left out. The atoms described are any H, any hydroxyl's O, the nearest metal to any H on metal and, where electrons are trapped, the nearby metal or pair of metals whose spheres gain most s electrons in r²SCAN. Beside an H, those must also match the metals that hold the electrons in our DFT code. If that leaves no O or no metal, the most changed one is added, which is that within 4 Å whose 1s level the defect moves most, up or down. In, Ga and Zn count as bonded to O within 2.65, 2.35 and 2.5 Å, and to H within 2.45, 2.2 and 2.25, and H to O within 1.3.", "film's_making": "The film is modelled by 7 cubic, periodic and stoichiometric cells of 161 atoms, with no surface and no hydrogen of their own. A learned potential cooled each from a melt, at 10 K/ps from 1,900 to 700 K, at no pressure. 1 more of this film's cells was dropped for beginning to crystallise. r²SCAN relaxed the cells to zero pressure, though a cube keeps a shear stress of about 1 GPa, and aged them: it put a vacancy (neutral, and +2) or a proton at each O, or a hydride beside each metal atom, relaxed, undid that and relaxed again, and kept any form that was over 0.04 eV lower with no O–O or metal–metal bond. A wider search can still find lower ones. A sputtered or ALD film isn't made so, and its structure may differ.", "known_errors": "Against PySCF's r²SCAN with all electrons in 11 small molecules, the gradients at In, Ga and Zn were on average 10 to 12% too small with the usual potentials, and 2 to 4% with semicore ones, which free the next s and p shells. With either they were about 4% too small at O, and 3% too large at H. In four cells of amorphous InGaZnO₄, semicore potentials raised In's by 10%, Ga's by 9% and Zn's by 4%. No value here is corrected for that. In five defects' cells with the usual potentials, a cutoff of 600 eV or four k-points moved an element's in r²SCAN by under 1% on average. No larger cell was tried, and no second code has repeated a film.", "lab_check": "Against seven measured couplings of Zn, Ga and O in crystalline oxides and hydroxides, r²SCAN's median miss was 20%, which misses our bar of 15%, LAK's 20% and HSE06's 18%. r²SCAN's were 20 to 26% too small at three Ga, 43% at the one Zn, and up to 17% too large at three O. With semicore potentials, which we tried afterwards, its median miss was 18%. We found none at In or H, or in a film.", "series": "Quadrupole couplings: oxygen vacancies in amorphous In–Ga–Zn oxide (In:Ga:Zn = 2:1:2)", "cell": {"name": "cell 2, site 93", "atoms_with_no_defect": "In28 Ga14 Zn28 O91", "side_Å": 12.71, "film's_density_g/cm³": 6.03}, "charge": "0", "metals_about_the_vacant_site_in_the_perfect_film": "In2GaZn", "atoms_within_4_Å_of_the_defect_or_described_below,_by_their_numbers_in_this_cell,_xyz_in_Å": "the vacant site: 0.00 0.00 0.00; Zn 44: 1.51 -0.18 0.12; In 24: -0.99 -0.57 1.47; Ga 28: -0.60 -2.08 -1.23; O 128: -2.01 -1.50 -0.29; In 6: -1.14 2.26 -0.37; O 113: 0.64 -1.34 -2.34; O 109: -2.48 1.02 0.96; O 93: 0.54 2.21 -1.87; Zn 59: 0.93 0.48 -2.91; O 149: -0.24 0.84 2.98; O 102: 2.83 -0.06 -1.39; O 83: 0.43 3.05 0.87; O 118: 2.66 -0.12 1.78; O 132: -2.36 1.26 -1.85; O 122: 0.19 -3.28 -0.04; In 13: -3.46 -0.08 -0.71; O 98: 0.06 -2.04 3.04; Ga 36: 2.10 2.93 -1.22; O 139: 3.27 2.15 -0.04; Zn 61: 0.51 2.71 2.87", "about_this_form": ["In r²SCAN this form's highest filled level lies 0.3 to 0.7 eV under the conduction edge. "], "nuclei": [{"nucleus": "¹⁷O of atom 139", "is": "the most changed O within 4 Å", "neighbours_(and_how_many_O_each_metal_has)": "Ga at 1.83 Å (4 O), Ga at 1.95 Å (5 O), In at 2.21 Å (6 O)", "from_the_defect_Å": 3.92, "in_the_perfect_film": "Ga at 1.86 Å (4 O), Ga at 2.04 Å (5 O), Zn at 2.12 Å (4 O), In at 2.24 Å (6 O)", "moved_from_there_Å": 0.25, "in_the_perfect_film_in_r²SCAN": {"C_Q_MHz": -3.36, "η": 0.4}, "C_Q_MHz": {"r²SCAN": 4.2, "LAK": 4.0, "HSE06": 4.35}, "η": {"r²SCAN": 0.98, "LAK": 0.98, "HSE06": 0.99}}, {"nucleus": "⁶⁷Zn of atom 44", "is": "a metal with a share of the trapped electrons", "neighbours": "O at 2.01 and 2.02 Å; nearest metal In at 2.87 Å", "from_the_defect_Å": 1.52, "in_the_perfect_film": "O at 1.88, 1.99, 2.00 and 2.12 Å; nearest metal Ga at 2.82 Å", "moved_from_there_Å": 0.56, "s_electrons_gained_in_r²SCAN": 0.09, "in_the_perfect_film_in_r²SCAN": {"C_Q_MHz": 30.8, "η": 0.57}, "C_Q_MHz": {"r²SCAN": 36.5, "LAK": 37.7, "HSE06": 37.0}, "η": {"r²SCAN": 0.25, "LAK": 0.28, "HSE06": 0.29}}, {"nucleus": "¹¹⁵In of atom 24", "is": "a metal with a share of the trapped electrons", "neighbours": "O at 2.20, 2.24, 2.24, 2.32 and 2.39 Å; nearest metal Zn at 2.87 Å", "from_the_defect_Å": 1.86, "in_the_perfect_film": "O at 2.16, 2.17, 2.17, 2.19, 2.24 and 2.28 Å; nearest metal Ga at 3.03 Å", "moved_from_there_Å": 0.32, "s_electrons_gained_in_r²SCAN": 0.09, "in_the_perfect_film_in_r²SCAN": {"C_Q_MHz": 129, "η": 0.2}, "C_Q_MHz": {"r²SCAN": 139, "LAK": 145, "HSE06": 151}, "η": {"r²SCAN": 0.44, "LAK": 0.28, "HSE06": 0.35}}], "other_atoms_within_4_Å": {"columns": "the atom (and its neighbours), its distance from the defect in Å, C_Q in MHz in the perfect film in r²SCAN, the same here in r²SCAN, LAK and HSE06, and η here in r²SCAN", "rows": ["Ga 28 (4 O, was 5 O) 2.49 -31.1 -25.4 -25.6 -26.6 0.71", "O 128 (In2GaZn) 2.53 2.77 3.37 3.22 3.55 0.93", "In 6 (5 O, was 6 O) 2.56 202 165 162 174 0.53", "O 113 (InGaZn) 2.77 5.01 4.96 4.65 5.17 0.20", "O 109 (In3Ga) 2.85 -1.17 -1.68 -1.57 -1.71 0.65", "O 93 (InGaZn2) 2.94 -1.37 -1.46 -1.39 -1.57 0.38", "Zn 59 (5 O, was 4 O) 3.09 18.3 16.9 17.4 17.5 0.85", "O 149 (In3Zn) 3.10 2.90 2.38 2.34 2.47 0.20", "O 102 (InGaZn2, was InGaZn) 3.15 2.93 3.34 3.14 3.51 0.88", "O 83 (InGaZn) 3.20 4.06 3.89 -3.71 4.07 0.99", "O 118 (In2GaZn) 3.20 -1.97 -2.12 -2.11 -2.14 0.80", "O 132 (In3) 3.25 4.92 5.07 4.54 5.44 0.18", "O 122 (In2Ga) 3.28 5.21 5.21 4.84 5.47 0.61", "In 13 (5 O) 3.54 264 257 252 272 0.58", "O 98 (In4) 3.66 -0.91 1.79 1.65 1.95 0.41", "Ga 36 (4 O) 3.80 10.0 -15.1 -15.3 -15.7 0.88", "Zn 61 (5 O) 3.98 14.5 14.4 14.8 14.5 0.18"]}, "run_times": ["r²SCAN ground state, with core levels and field gradients, in VASP, 2 runs (160 to 161 atoms): 382 to 639 s each on 16 vCPUs (AMD EPYC, Intel Xeon).", "LAK ground state, with core levels and field gradients, in VASP (160 atoms): 633 s on 16 vCPUs (Intel Xeon).", "HSE06 ground state, with core levels and field gradients, in VASP (160 atoms): 2,467 s on 16 vCPUs (Intel Xeon)."]}